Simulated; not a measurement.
{"formula": "Mo2Ga2C", "space_group": "P6_3/mmc", "property": "phonon-limited electrical resistivity", "method": {"name": "Harmonic phonons and their coupling to the electrons by linear response in r²SCAN, without spin–orbit coupling, and then the Boltzmann equation, whose result our own script scales to the converged plasma energy", "program": "dft", "known_error": "In our tests it gave 0.35 to 1.6 times the measured resistivities of 37 compounds, and typically 0.85 times."}, "notes": ["The mesh of phonons stands for a supercell 12 Å wide. The electrons' smearing of 0.4 eV, with which the phonons were calculated, can hide a weak charge-density wave. For the sums over the Fermi surface, the phonons and their coupling were interpolated onto a much denser mesh.", "The resistivity that is given without an axis is the inverse of the conductivity's mean over directions, the mean free path is a mean too, and the plasma energy a root mean square.", "In our tests on 20 superconductors, λ in r²SCAN was typically 1.5 times the value inferred from experiment."], "structure": {"cell": {"a": 3.048, "c": 17.96}, "sites": [["Mo", "4f", "1/3", "2/3", 0.0652], ["Ga", "4f", "1/3", "2/3", 0.6817], ["C", "2a", 0, 0, 0]], "relaxed_in": "r²SCAN", "starting_structure": "a calculated one from the Materials Cloud three-dimensional crystals database, as copied in the data set Massive Atomic Diversity"}, "values": {"resistivity_300K_microohm_cm": 27, "resistivity_by_axis_300K_microohm_cm": {"a": 19, "c": 180}, "resistivity_rise_300K_percent_per_K": 0.41, "resistivity_77K_microohm_cm": 3.4, "resistivity_of_8nm_wire_along_best_of_three_axes_300K_microohm_cm": 29, "current_weighted_mean_free_path_300K_nm": 6.5, "drude_lifetime_300K_fs": 14, "electronic_thermal_conductivity_by_wiedemann_franz_300K_W_per_m_K": 27, "plasma_energy_eV": 3.6, "plasma_energy_by_axis_eV": {"a": 4.2, "c": 1.4}, "root_mean_square_fermi_speed_1e6_m_per_s": 0.45, "states_of_both_spins_at_fermi_level_per_eV_per_atom": 0.35, "electron_phonon_coupling_lambda": 0.3, "transport_electron_phonon_coupling": 0.34, "phonon_energy_below_which_half_of_the_transport_coupling_lies_meV": 23, "phonon_energy_below_which_half_of_the_resistivity_at_77K_lies_meV": 15}, "measured": ["Measured: resistivity 52.5 μΩ cm (polycrystal, 295 K)."], "ground_state": {"method": "r²SCAN", "program": "dft", "energy_above_hull_meV_per_atom": 22, "magnetic_order": "none"}, "notes_on_the_results": {"notes": ["In μΩ cm, the resistivity is 1207 times the transport coupling, λ_tr, over the square of the plasma energy in eV, times 0.87 for how fully 300 K excites the phonons, and times 0.96 for the rest: the current favours the states that scatter least, and the bands change within kT of the Fermi level. The rise with temperature and the value at 77 K are by Ziman's formula, which at 77 K lay 10 to 80% above the full Boltzmann equation in our tests.", "The wire is a square one along a, the best of three directions at right angles, whose walls scatter every electron diffusely. Wires in other directions may differ: in our two tests on cubic metals, they gave up to 7% more in NiAl, and about twice as much in ReO₃.", "The mean free path isn't scaled to the converged plasma energy, and its convergence with the mesh for the Fermi surface wasn't checked. With an eighth of the points on the mesh for the Fermi surface, the resistivity comes out 3% higher, and changes by up to 4% along single directions, and the wire's differs by 2%. The full mesh's density of states is within 3% of the converged one. The phonons' own mesh wasn't refined. At q = (0, 0, 0.5) and q = (0.5, 0, 0.5) in the reciprocal axes of the cell that is given, where a distortion would double the primitive cell, the phonons are merely interpolated, so an instability there could be missed."]}, "run_times": {"this_property": ["r²SCAN single point, 2 runs (10 atoms): 5 s (128 k-points) and 8 s (768 k-points) on 4 vCPUs (AMD EPYC).", "r²SCAN relaxation, 2 runs (10 atoms, 5 steps): 7 s (432 k-points) and 10 s (768 k-points) on 16 vCPUs (AMD EPYC).", "r²SCAN DFPT electron–phonon coupling with its ground state, Boltzmann resistivity and Eliashberg equations (10 atoms, 432 k-points, 16-point q-mesh, 8,192-point fine k- and q-mesh): 40 min on 60 vCPUs (Intel Xeon).", "Together these used 41 vCPU-hours."]}}